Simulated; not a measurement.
{"formula": "GdNi12B6", "space_group": "R-3m", "property": "relaxed structure and formation energy", "method": {"name": "r²SCAN", "program": "dft", "known_error": "On alloys and other crystals with few anions or none in our tests, it missed measured formation enthalpies by 0.05 eV per atom and volumes by 1.5% on average. Its competing phases and elements may have used any of our builds. Put on one zero, their energies agreed within 0.13 meV per atom in nine of ten, but about one magnetic run in fifty ended in another state."}, "notes": ["A learned potential took the relaxation's first steps, and DFT finished it. No distortion of lower symmetry was looked for, except any that an order of spins or orbitals brings, so the crystal may be unstable against one.", "The hull is built from a list of measured and predicted phases of these elements, in the same method. Most of those were relaxed by a learned potential and then loosely by DFT, which in a few left the potential's cell as it was.", "In our tests the cohesive energies of 22 transition metals missed by 0.4 eV per atom on average, and a compound carries its elements' errors in proportion.", "The states at the Fermi level are averaged over about 0.1 eV.", "A label such as Ni1 counts that element's sites, in the structure's order.", "r²SCAN can choose the wrong magnetic order in a metal."], "caution": "Some of these results are doubtful; see the notes after them.", "values": {"formation_energy_eV_per_atom": -0.394, "energy_above_hull_meV_per_atom": 0, "cohesive_energy_eV_per_atom": 5.5, "band_gap_eV": 0.0, "states_at_fermi_level_per_eV_per_atom": 0.47, "unenhanced_sommerfeld_coefficient_mJ_per_K2_per_mol_of_atoms": 1.12, "density_g_per_cm3": 8.18, "volume_Å3_per_atom": 9.9, "magnetic_order": "antiferromagnetic", "kind_of_order_is_decided_in_this_method": false, "net_moment_μB_per_formula_unit": 0.0, "dimensions_of_bonding": 3, "is_polar": false, "nearest_neighbours_Å": {"Ni–B": 2.02, "Gd–Ni": 3.05}, "neighbours": {"Gd": "18 Ni (6 at 3.05 and 12 at 3.23 Å) and 6 B at 3.10 Å [6 more B at 3.65 Å]", "Ni1": "4 B (2 at 2.02 and 2 at 2.06 Å), 7 Ni (3 at 2.47, 2 at 2.51 and 2 at 2.54 Å) and 2 Gd at 3.23 Å", "Ni2": "3 B (2 at 2.07 and 1 at 2.08 Å), 9 Ni at 2.45 to 2.58 Å and 1 Gd at 3.05 Å", "B": "7 Ni at 2.02 to 2.08 Å and 1 Gd at 3.10 Å [BNi₇Gd square antiprism]"}, "lowest_mixture_of_other_formulas": [{"formula": "Gd3Ni19B10", "space_group": "C2/m", "share_of_atoms": 0.561, "formation_energy_eV_per_atom": -0.41, "structure_is_from": "the Materials Project"}, {"formula": "Ni2B", "space_group": "I4/mcm", "share_of_atoms": 0.368, "formation_energy_eV_per_atom": -0.288, "structure_is_from": "the Materials Project"}, {"formula": "Ni3B", "space_group": "Pnma", "share_of_atoms": 0.07, "formation_energy_eV_per_atom": -0.241, "structure_is_from": "the Materials Project"}], "energy_above_that_mixture_meV_per_atom": -41}, "structure": {"cell": {"a": 9.431, "c": 7.324}, "sites": [["Gd", "3a", 0, 0, 0], ["Ni", "18g", 0.3692, 0, 0.5], ["Ni", "18h", 0.0891, 0.9109, 0.3657], ["B", "18h", 0.1447, 0.8553, 0.621]], "relaxed_in": "r²SCAN", "before_relaxation": {"source": "a calculated one from the Materials Project", "space_group": "R-3m", "cell": {"a": 9.519, "c": 7.391}, "sites": [["Gd", "3a", 0, 0, 0], ["Ni", "18g", 0.3688, 0, 0.5], ["Ni", "18h", 0.0884, 0.9116, 0.3647], ["B", "18h", 0.1443, 0.8557, 0.6218]]}}, "notes_on_the_results": {"notes": ["The formation energy is relative to ferromagnetic hcp Gd, ferromagnetic fcc Ni and α-rhombohedral B.", "Another structure of this formula, one from the Materials Project in space group Cmc2_1, lies 2 meV per atom below the crystal, which counts as a tie, and has nearly the same volume.", "The relaxed crystal is itself among the listed phases, one from the Materials Project, and the Materials Project or the COD lists a sample in its space group.", "The magnetic order is undecided, since the lowest states are too close to rank with confidence."]}, "run_times": {"relaxation_and_ground_state": ["r²SCAN single point (19 atoms, 4×4×4 k-mesh, spin-polarised): 18 s on 4 vCPUs (AMD EPYC).", "r²SCAN single point, 10 runs (spin-polarised): from 8 s (19 atoms, 275 k-points, light settings) to 71 s (38 atoms, 216 k-points, light settings) on 16 vCPUs (AMD EPYC), summing to 5.5 min.", "r²SCAN relaxation (19 atoms, 208 k-points, spin-polarised, 5 steps): 17 s on 16 vCPUs (AMD EPYC).", "r²SCAN single point with band energies (38 atoms, 320 k-points, bands at 101 k-points, spin-polarised): 1.7 min on 16 vCPUs (AMD EPYC).", "Together these used 2.0 vCPU-hours."]}}